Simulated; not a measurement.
{"formula": "Sr2IrPt3As4", "space_group": "P-4m2", "property": "Mössbauer parameters", "of": {"nucleus": "193Ir"}, "method": {"name": "r²SCAN", "program": "dft", "known_error": "These runs use the DFT code's usual PAW data, as the ground state did."}, "notes": ["The hyperfine field rests on the calculated magnetic order, leaves out its orbital and dipolar parts, which can be as large, and isn't given as a value. It has hardly been tested at this nucleus, and may be several times off.", "Spin–orbit coupling is left out, which can move the gradients at and beside Ir and Pt. In our tests it moved some heavy elements' by next to nothing, and Bi's in Bi₂Se₃ by over half.", "The gradients are those of the magnetic state, whose order, uneven filling of the orbitals or slight distortion can give a site a gradient or an asymmetry that the structure's symmetry forbids.", "The gradient at Ir depends on how its open d shell is filled, which spin–orbit coupling, left out here, can change. In our tests on four salts of Fe with nearly degenerate d orbitals, the splittings were mostly 1.6 to 3 times too large."], "caution": "The crystal's structure or ground state is in some doubt; see the notes after the results.", "structure": {"cell": {"a": 4.44, "c": 9.998}, "sites": [["Sr", "2g", 0, 0.5, 0.2539], ["Ir", "1a", 0, 0, 0], ["Pt", "1b", 0.5, 0.5, 0], ["Pt", "2g", 0, 0.5, 0.621], ["As", "1c", 0.5, 0.5, 0.5], ["As", "1d", 0, 0, 0.5], ["As", "2g", 0, 0.5, 0.8723]], "relaxed_in": "r²SCAN", "starting_structure": "a calculated one from the Alexandria database"}, "values": {"sites": {"Ir": {"isomer_shift_mm_per_s": -1.05, "quadrupole_splitting_mm_per_s": -1.25, "Vzz_1e21_V_per_m2": -8.07, "asymmetry": 0, "Vzz_axis": "along c", "contact_hyperfine_field_T": null}}}, "ground_state": {"method": "r²SCAN", "program": "dft", "energy_above_hull_meV_per_atom": 130, "magnetic_order": "ferromagnetic", "kind_of_order_is_decided_in_this_method": false}, "notes_on_the_results": {"notes": ["The parameters are for atoms at rest. Velocities are for the γ ray of 73 keV. The splitting has the sign of eQVzz, for the ground level's tabulated quadrupole moment Q of +751 mb (Stone, IAEA, INDC(NDS)-0833, 2021).", "At Ir the calculation gives a contact hyperfine field of −2.3 T, counted as positive along the crystal's net spin moment.", "By Löwdin's projections in the DFT code, Ir's d orbitals hold 8.14 electrons, and dxy + dx²−y² − (dxz + dyz)/2 − dz² is −0.19, with z along the axis of Vzz. These counts move charge from anions to cations, so they compare only between sites with like neighbours, and to about 0.03 electron. A positive imbalance makes Vzz more positive, but uneven p orbitals, which aren't counted, often outweigh it.", "The isomer shift is against Ir metal, from the density at the nucleus by a straight line that is fitted to the measured shifts of 7 sites. So few sites make the known error itself unsure, and five of them are complex ions, which we calculated in salts of our own choice.", "The remaining notes are on the crystal's structure and ground state.", "The magnetic order is undecided, since the lowest states are too close to rank with confidence. DFT often gives a metal weak moments that the real one lacks, so this one's may not be real.", "Spin–orbit coupling takes the ground state's largest spin moment from 0.29 to 0.15 μB."]}, "run_times": {"this_property": ["r²SCAN single point with electric field gradients (10 atoms, 2,028 k-points, spin-polarised): 3.2 min on 16 vCPUs (Intel Xeon).", "r²SCAN single point with electric field gradients on a coarser k-mesh as a check (10 atoms, 968 k-points, spin-polarised): 4.2 min on 4 vCPUs (Intel Xeon).", "r²SCAN single point (10 atoms, 512 k-points, spin-polarised): 29 s on 16 vCPUs (AMD EPYC).", "Together these used 75 vCPU-minutes."]}}